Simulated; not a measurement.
{"material": "amorphous Al₇₃Si₁₄Y₁₃ oxide", "family": "silicate glasses and oxynitrides", "design": {"base": "Al", "second": "Y", "second_percent": 13, "third": "Si", "third_percent": 14, "fourth": null, "fourth_percent": 0, "nitrogen": 0}, "nominal_atomic_percent": {"Al": 28.4, "O": 61.09, "Si": 5.45, "Y": 5.06}, "method": "The learned potential PET-MAD-S 1.6 cooled 6 melts of about 102 atoms (starting temperature 2900 to 3600 K) at 64 to 78 K/ps, with its pressure corrected to DFT's, to 45% of their starting temperature, and then to 300 K in a few ps. r²SCAN+rVV10 then relaxed each glass's atoms and volume at 0 K. Springs kept the hot anions from pairing. So fast a quench leaves more disorder than a real glass has, and the composition may really crystallise or unmix. VASP then calculated the cells in r²SCAN+rVV10 at one k-point, without spin. A cell counts as relaxed if no force is over 0.15 eV/Å. A learned potential proposes how the ions follow a strain or a field, and directions in which it slides are pinned. That can leave one cell's modulus a fifth too high. The moduli are Voigt's averages, an upper bound. Neighbours are counted within 1.32 times the cation's usual distance to its three nearest anions, and their means are over the cations. The mean bond length averages each kind of bond's median. The formation energy is from the elements' crystals and molecules, whose runs had their own cutoff and k-meshes, with no correction. The electrons' responses are plain r²SCAN's. The spectrum is of independent electrons on a finer mesh, with the empty bands raised by HSE06's shift. Tauc's line is fitted where α is 30,000 to 200,000 per cm, and no gap is given where it ends well below the cells' lowest transitions. The index is at 633 nm, from ε∞ in a finite field, with that spectrum's dispersion.", "check_against_measurements": {"summary": "Against measurements on dense films and bulk glasses of oxides and oxynitrides, this method's mean error, and its root-mean-square error in a change, were: density 1% low and 5% (45 cases); Young's modulus 18% low and 21% (29 cases); index 1% high and 3% (34 cases); dielectric constant κ 3% low and 37% (76 cases); Tauc gap 13% low and 23% (31 cases, and 1 with no value). Over amorphous materials of all sorts, they were 1% high and 2% for 50 bond lengths, and 1% high and 13% for 53 coordination numbers. No formation energy or thermal conductivity was compared.", "properties": {"density": {"bar": "met", "least_change_taken_as_resolved": "12%"}, "Young's modulus": {"bar": "missed, with an error in a change of 21% (23% among films), against a bar of 11% and 64% for predicting no change", "least_change_taken_as_resolved": "26%"}, "refractive index": {"bar": "missed, with an error in a change of 4.1% among films, against a bar of 3.5% and 19% for predicting no change", "least_change_taken_as_resolved": "7%"}, "dielectric constant κ": {"bar": "missed, with an error in a change of 37% (45% among films), against a bar of 15% and 90% for predicting no change", "least_change_taken_as_resolved": "57%"}, "Tauc gap": {"bar": "missed, with an error in a change of 23%, against a bar of 9% and 39% for predicting no change", "least_change_taken_as_resolved": "26%"}, "mean bond length": {"bar": "missed, with an error in a change of 2.7% among films, against a bar of 2% and 22% for predicting no change", "least_change_taken_as_resolved": "4%"}, "mean coordination number": {"bar": "missed, with an error in a change of 13% (15% among films), against a bar of 10% and 69% for predicting no change", "least_change_taken_as_resolved": "17%"}}}, "density_g_per_cm3": {"mean": 3.368, "standard_error": 0.051, "cells": 6}, "youngs_modulus_gpa": {"mean": 133.451, "standard_error": 4.901, "cells": 6}, "refractive_index": {"mean": 1.7, "standard_error": 0.01, "cells": 4}, "static_dielectric_constant": {"mean": 8.831, "standard_error": 0.424, "cells": 4}, "tauc_gap_ev": {"mean": 6.031, "standard_error": 0.058, "cells": 4}, "mean_coordination": {"mean": 4.738, "standard_error": 0.034, "cells": 6}, "mean_bond_length_angstrom": {"mean": 1.886, "standard_error": 0.006, "cells": 6}, "formation_energy_ev_per_atom": {"mean": -3.269, "standard_error": 0.009, "cells": 6}, "reuss_lower_bound_on_youngs_modulus_gpa": 120.986, "neighbours": {"Al": {"O": {"number": 4.462, "median_distance_angstrom": 1.797}}, "O": {"Al": {"number": 2.075, "median_distance_angstrom": 1.797}, "Si": {"number": 0.358, "median_distance_angstrom": 1.629}, "Y": {"number": 0.586, "median_distance_angstrom": 2.357}}, "Si": {"O": {"number": 4.03, "median_distance_angstrom": 1.629}}, "Y": {"O": {"number": 7.032, "median_distance_angstrom": 2.357}}}, "spectrum": {"note": "Near and below the gap it includes the defect states that so fast a quench leaves.", "photon_energy_ev": [5.0, 5.5, 6.0, 6.5, 7.0, 7.5, 8.0, 8.5, 9.0], "epsilon_2": [0.0, 0.007, 0.039, 0.127, 0.261, 0.554, 0.973, 1.375, 1.868]}, "notes_on_the_results": {"remarks": ["HSE06's highest filled and lowest empty levels at Γ, which may be a defect's, lie 5.46, 5.62, 5.40, 5.38 eV apart in the cells. It puts the six levels on each side of the gap 1.18 eV further apart, on average, than r²SCAN does.", "Tauc's line is fitted to the cells' mean r²SCAN spectrum of independent electrons, raised by that much, where α is 30,000 to 200,000 cm⁻¹. α first reaches 10,000 cm⁻¹ at 6.15 eV and 100,000 cm⁻¹ at 7.50 eV.", "The cells' own indices are 1.699, 1.705, 1.672, 1.723, and those cells' mean density is 3.393 g/cm³."]}, "run_times": ["melt and quench on the learned potential PET-MAD-S 1.6 (with VASP's single points, to correct its pressure), 6 runs (100 to 103 atoms): 3,390 to 5,311 s each on 4 vCPUs (AMD EPYC, Intel Xeon).", "r²SCAN+rVV10 relaxation in VASP, 6 runs (100 to 103 atoms): 215 to 332 s each on 16 vCPUs (AMD EPYC, Intel Xeon).", "r²SCAN response to a field in VASP, 4 runs (100 to 103 atoms): 648 to 1,501 s each on 16 vCPUs (AMD EPYC, Intel Xeon).", "r²SCAN+rVV10 force constants in VASP, 4 runs (100 to 103 atoms): 502 to 657 s each on 16 vCPUs (AMD EPYC, Intel Xeon).", "r²SCAN+rVV10 elastic constants in VASP, 6 runs (100 to 103 atoms): 524 to 1,007 s each on 16 vCPUs (AMD EPYC, Intel Xeon).", "HSE06 levels in VASP, 4 runs (100 to 103 atoms): 89 to 166 s each on 16 vCPUs (AMD EPYC, Intel Xeon).", "r²SCAN optical spectrum in VASP, 4 runs (100 to 103 atoms): 446 to 707 s each on 16 vCPUs (AMD EPYC, Intel Xeon)."]}